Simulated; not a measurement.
{"formula": "Tl3PaSb3S8", "space_group": "R-3m", "property": "relaxed structure and formation energy", "method": {"name": "r²SCAN+rVV10", "program": "dft", "known_error": "On compounds of Pa to Cm in our tests, with or without rVV10, it missed over 50 measured formation enthalpies by 0.07 to 0.08 eV per atom and 147 volumes by 2.2% on average. Its competing phases and elements may have used any of our builds. Put on one zero, their energies agreed within 0.13 meV per atom in nine of ten, but about one magnetic run in fifty ended in another state."}, "notes": ["A learned potential took the relaxation's first steps, and DFT finished it. No distortion of lower symmetry was looked for, except any that an order of spins or orbitals brings, so the crystal may be unstable against one.", "The values with spin–orbit coupling rest on a further run, with no atom moved and the spins started along c. All the others leave it out. With Pa to Cm we haven't tested the coupling's effect on the formation energy against measurement, and it can differ much between functionals and between programs.", "The hull is built from a list of measured and predicted phases of these elements, in the same method. Most of those were relaxed by a learned potential and then loosely by DFT, which in a few left the potential's cell as it was.", "In our tests the cohesive energies of Th to Cm missed by up to 1 eV per atom.", "Without spin–orbit coupling, which lowers free atoms of Tl, Pb, Bi and Po, the cohesive energy is too high.", "A label such as S1 counts that element's sites, in the structure's order.", "Our list of phases has no other structure of this formula, so none was compared.", "Few compounds of Pa have been made, so a missing competing phase is likelier than usual.", "A partly filled 5f shell has several states in r²SCAN, and a calculation can end in one that is up to 0.1 eV per atom above the lowest, with another gap and another ranking of the magnetic orders.", "The moments on protactinium are the spins alone, without the orbital moment, which opposes the spin and is usually as large or larger. The real moments on protactinium, and their order, may be quite different, or they may vanish.", "Protactinium has no stable isotope, so this crystal is radioactive.", "r²SCAN+rVV10 can give a metal moments that are too large, or that the real one lacks, and can choose the wrong order."], "caution": "Some of these results are doubtful; see the notes after them.", "structure": {"cell": {"a": 8.009, "c": 22.127}, "sites": [["Tl", "9d", 0.5, 0, 0.5], ["Pa", "3a", 0, 0, 0], ["Sb", "9e", 0.5, 0, 0], ["S", "6c", 0, 0, 0.2644], ["S", "18h", 0.1654, 0.8346, 0.0671]], "relaxed_in": "r²SCAN+rVV10", "before_relaxation": {"source": "a calculated one from the Alexandria database", "space_group": "R-3m", "cell": {"a": 8.072, "c": 22.718}, "sites": [["Tl", "9d", 0.5, 0, 0.5], ["Pa", "3a", 0, 0, 0], ["Sb", "9e", 0.5, 0, 0], ["S", "6c", 0, 0, 0.2656], ["S", "18h", 0.1625, 0.8375, 0.0647]]}}, "values": {"formation_energy_eV_per_atom": -0.666, "energy_above_hull_meV_per_atom": 64, "cohesive_energy_eV_per_atom": 3.79, "band_gap_eV": 0.0, "states_at_fermi_level_per_eV_per_atom": 0.07, "unenhanced_sommerfeld_coefficient_mJ_per_K2_per_mol_of_atoms": 0.17, "density_g_per_cm3": 5.94, "volume_Å3_per_atom": 27.31, "magnetic_order": "antiferromagnetic", "kind_of_order_is_decided_in_this_method": true, "net_moment_μB_per_formula_unit": 0.0, "formation_energy_with_spin_orbit_eV_per_atom": -0.631, "band_gap_with_spin_orbit_eV": 0.0, "states_at_fermi_level_with_spin_orbit_per_eV_per_atom": 0.24, "dimensions_of_bonding": 3, "is_polar": false, "nearest_neighbours_Å": {"Pa–S": 2.73, "Sb–S": 2.75, "Tl–S": 3.17}, "neighbours": {"Tl": "6 S (2 at 3.17 and 4 at 3.19 Å) [TlS₆ octahedron, angles 77 to 103°]", "Pa": "6 S at 2.73 Å [PaS₆ octahedron, angles 87 to 93°]", "Sb": "6 S (4 at 2.75 and 2 at 2.77 Å) [SbS₆ octahedron, angles 86 to 94°]", "S1": "3 Sb at 2.77 Å and 3 Tl at 3.17 Å", "S2": "1 Pa at 2.73 Å, 2 Sb at 2.75 Å and 2 Tl at 3.19 Å"}, "lowest_mixture_of_other_formulas": [{"formula": "TlSbS2", "space_group": "P-1", "share_of_atoms": 0.733, "formation_energy_eV_per_atom": -0.419}, {"formula": "TlPa2S5", "space_group": "I4/mcm", "share_of_atoms": 0.133, "formation_energy_eV_per_atom": -1.616, "structure_is_by_analogy": true}, {"formula": "Pa2S5", "space_group": "C2/c", "share_of_atoms": 0.117, "formation_energy_eV_per_atom": -1.776, "structure_is_from": "Alexandria"}, {"formula": "Sb", "share_of_atoms": 0.017}], "energy_above_that_mixture_meV_per_atom": 64}, "notes_on_the_results": {"notes": ["The states at the Fermi level are averaged over about 0.1 eV. Its bands overlap so little that this average may be what gives it most of them, so they and the Sommerfeld coefficient are only rough.", "Through its 6 S, Tl shares edges with 4 Tl, 2 Pa and 4 Sb, and corners with 6 Sb. Through its 6 S, Pa shares edges with 6 Tl and 6 Sb. Through its 6 S, Sb shares edges with 4 Tl, 2 Pa and 4 Sb, and corners with 6 Tl.", "The formation energy is relative to hcp Tl, tetragonal Pa, rhombohedral Sb and orthorhombic S₈.", "Any gap is under 0.05 eV, as the valence and conduction bands touch or nearly do. They are at most 0.02 eV apart. r²SCAN puts the filled 5f levels of protactinium too high and the empty ones too low, which can close a gap.", "With spin–orbit coupling it has no gap, as the valence and conduction bands overlap by at least 0.13 eV.", "Its bands, in r²SCAN+rVV10, touch or overlap only slightly, and that functional can close a real gap."]}, "run_times": {"relaxation_and_ground_state": ["The learned potential PET-MAD, first guess at the structure, which DFT may not use (15 atoms): 20 s on 4 vCPUs (AMD EPYC).", "r²SCAN+rVV10 single point, 5 runs (15 atoms): from 10 s to 31 s (both of those: 3×3×3 k-mesh, spin-polarised, light settings) on 4 vCPUs, summing to 99 s.", "r²SCAN+rVV10 single point, 6 runs (spin-polarised, light settings): from 6 s (15 atoms, 108 k-points) to 34 s (30 atoms, 64 k-points) on 16 vCPUs, summing to 93 s.", "r²SCAN+rVV10 relaxation, 3 runs (spin-polarised): from 20 s (15 atoms, 100 k-points, 6 steps) to 46 s (30 atoms, 108 k-points, 3 steps) on 16 vCPUs, summing to 89 s.", "r²SCAN+rVV10 single point with band energies, 2 runs (30 atoms, 108 k-points, spin-polarised): 69 s (bands at 18 k-points) and 3.1 min (bands at 78 k-points) on 16 vCPUs (Intel Xeon).", "r²SCAN+rVV10 single point with density of states (30 atoms, 30 k-points, 240-point k-mesh for the density of states, spin-polarised): 2.5 min on 16 vCPUs (Intel Xeon).", "r²SCAN+rVV10+SOC single point with density of states (30 atoms, 30 k-points, 240-point k-mesh for the density of states): 4.5 min on 16 vCPUs (Intel Xeon).", "r²SCAN+rVV10+SOC single point with band energies (30 atoms, 30 k-points, bands at 11 k-points): 1.9 min on 16 vCPUs (Intel Xeon).", "Together these used 4.5 vCPU-hours."]}}